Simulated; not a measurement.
{"material": "amorphous B₂O₃ on monolayer MoS₂", "family": "amorphous insulators on monolayer channels", "design": {"channel": "MoS2", "host": "B", "guest": null, "share": 0.4, "nitrogen": 0}, "what": "one periodic stack of amorphous B₂O₃ and monolayer MoS₂, with two interfaces", "formula": "Mo12B58H8O91S24", "method": "A stack is periodic, with one perfect trigonal prismatic sheet of 12 formula units between the two faces of a film of the insulator. The film was melted and quenched alone by the learned potential PET-MAD, with every mass set to 25 u, and four hydrogens on each face, which extra anions balance (two H₂O in an oxide). Restraints kept it within 21 Å, the anions apart, and each hydrogen on an anion near its face. That potential, with D3's dispersion, laid the sheet on the film and set the stack's height. Then r²SCAN+rVV10 relaxed its atoms for up to about eight steps at Γ, and r²SCAN at one other k-point lined up the sheet and the film's middle by the potentials at their atoms. The insulator's edges are medians over 6 cells of the glass alone, which PET-MAD quenched and r²SCAN relaxed. They are from PBE0 with 1/ε∞ of exact exchange, in one snapshot of PET-MAD's zero-point and 300 K vibrations. The sheet is cut from the 2H crystal, as r²SCAN+rVV10 relaxes that. Its edges are the free sheet's in HSE06, each moved as spin–orbit coupling moves r²SCAN's. The code is our DFT code, but for the crystal, the spin–orbit shifts and the glass's ε∞, which are VASP's.", "check_against_measurements": {"summary": "This method failed its check, against 20 barriers for holes by photoemission on MoS₂ and WS₂ of one or more layers. A change of insulator was 1.31 eV off (root mean square), where 0.5 was allowed and predicting no change gives 1.28. The values were 1.0 eV off, and the worst, one each of TiO₂ and ZnO, 2.5 eV. Three changes of channel on silica were 0.95 eV off, against 0.57. Six conduction edges by internal photoemission were from 0.4 eV too low to 1.4 eV too high. These figures are from before hydrogen was tethered to the anions in the melt. The channel's gap, which the barrier for electrons subtracts, is unchecked, as are the density, the permittivity and the bonds.", "properties": {}}, "caveats": ["The barriers rest on the dipoles of the film's faces, which the potential and the assumed amount of hydrogen set, and the standard errors leave that out. The potential feels no long-range field, and nothing keeps a film unpolarised. So a stack's barriers are for the film's middle, between faces whose own can differ by 2 eV. An insulator that is grown on a sheet may meet it quite differently, and its screening of the sheet's gap isn't included.", "A stack has a gap if r²SCAN gives it over 0.3 eV at its one k-point. The others are averaged in, and the mean is unsound if they are the majority.", "By our own rule, a cell is partly crystallised if its cations' strongest Bragg peak is over half a perfect crystal's. Glassy ones have 0.15 to 0.4 of it, and some lie between.", "The hybrid's gaps of these glasses can miss those of real films by about 2 eV either way. Silica's is 9.9 eV against a measured 8.9 (Afanas'ev and Stesmans, 2000).", "The quick quench leaves defects in some films, such as molecules of water, or silicon with under four anions."], "this_stack": {"electron_barrier_ev": 5.262, "hole_barrier_ev": 3.033, "r2scan_gap_at_one_k_point_ev": 0.002}, "mean_of_all_stacks": {"electron_barrier_ev": 4.066, "hole_barrier_ev": 4.229, "percent_with_a_gap": 93.75}, "partly_crystallised": false, "strongest_bragg_peak_of_the_cations": 0.155, "closest_pair_across_without_hydrogen": {"atoms": "S–O", "angstrom": 2.92}, "hydrogens_on_no_anion": 0, "oxygens_with_two_or_more_hydrogens": 1, "quench_ps": 15.3, "structure_from_learned_potential": {"lattice_angstrom": [[11.0, 0.0, 0.0], [-5.5, 9.526, 0.0], [0.0, 0.0, 26.88]], "sites_fractional": [["Mo", 0.1764, 0.6595, 0.0607], ["S", 0.8423, 0.3251, 0.003], ["S", 0.8428, 0.3266, 0.1189], ["Mo", 0.343, 0.9937, 0.0615], ["S", 0.0096, 0.6592, 0.0029], ["S", 0.0094, 0.6582, 0.1181], ["Mo", 0.1755, 0.1595, 0.062], ["S", 0.8428, 0.8268, 0.0032], ["S", 0.843, 0.8276, 0.1186], ["Mo", 0.3432, 0.493, 0.0621], ["S", 0.0103, 0.1597, 0.0032], ["S", 0.0078, 0.1594, 0.1193], ["Mo", 0.5102, 0.8274, 0.0618], ["S", 0.1779, 0.4929, 0.0038], ["S", 0.175, 0.4931, 0.1191], ["Mo", 0.5103, 0.3266, 0.0622], ["S", 0.1765, 0.9948, 0.004], ["S", 0.1753, 0.9923, 0.1194], ["Mo", 0.6766, 0.6599, 0.0612], ["S", 0.3437, 0.3262, 0.0053], ["S", 0.3428, 0.3263, 0.1199], ["Mo", 0.8426, 0.9936, 0.0609], ["S", 0.5089, 0.6597, 0.0039], ["S", 0.5108, 0.6608, 0.1195], ["Mo", 0.676, 0.1598, 0.0612], ["S", 0.3447, 0.8276, 0.0038], ["S", 0.3417, 0.8263, 0.1191], ["Mo", 0.8424, 0.4921, 0.0606], ["S", 0.5093, 0.1607, 0.0038], ["S", 0.5101, 0.1599, 0.1194], ["Mo", 0.0093, 0.8261, 0.061], ["S", 0.675, 0.4923, 0.0034], ["S", 0.678, 0.4945, 0.1192], ["Mo", 0.009, 0.3256, 0.0609], ["S", 0.6758, 0.9934, 0.0033], ["S", 0.6773, 0.9947, 0.1191], ["O", 0.2377, 0.1864, 0.8977], ["O", 0.4114, 0.7856, 0.5128], ["O", 0.1099, 0.0832, 0.5659], ["B", 0.0775, 0.8751, 0.8182], ["B", 0.1986, 0.7825, 0.8707], ["O", 0.016, 0.2163, 0.604], ["O", 0.1995, 0.2786, 0.2802], ["B", 0.5183, 0.0888, 0.4431], ["O", 0.4183, 0.8372, 0.8071], ["B", 0.6733, 0.4845, 0.7008], ["O", 0.1485, 0.0378, 0.6502], ["O", 0.6557, 0.5072, 0.5892], ["O", 0.6716, 0.8933, 0.3938], ["O", 0.8379, 0.1523, 0.5059], ["O", 0.3901, 0.9992, 0.66], ["O", 0.7505, 0.4729, 0.7394], ["B", 0.1865, 0.1059, 0.8555], ["B", 0.9977, 0.2741, 0.7119], ["B", 0.7805, 0.3996, 0.8312], ["B", 0.3709, 0.7276, 0.8392], ["O", 0.7073, 0.7389, 0.6092], ["O", 0.3203, 0.2844, 0.6504], ["O", 0.4189, 0.9017, 0.5871], ["B", 0.894, 0.8533, 0.3723], ["B", 0.2149, 0.4819, 0.7517], ["O", 0.9829, 0.6932, 0.4476], ["O", 0.8766, 0.8956, 0.4164], ["B", 0.4864, 0.889, 0.5465], ["B", 0.6453, 0.596, 0.6276], ["O", 0.216, 0.6051, 0.743], ["B", 0.7687, 0.4974, 0.5772], ["B", 0.8238, 0.0823, 0.2544], ["B", 0.8734, 0.3934, 0.4104], ["O", 0.2952, 0.4194, 0.9025], ["B", 0.8587, 0.8012, 0.7759], ["O", 0.3982, 0.4112, 0.3343], ["O", 0.2534, 0.1595, 0.7248], ["O", 0.1353, 0.5147, 0.3151], ["O", 0.0201, 0.9003, 0.3454], ["B", 0.6353, 0.5073, 0.4412], ["B", 0.915, 0.1199, 0.6404], ["O", 0.5233, 0.9393, 0.3469], ["O", 0.9642, 0.1727, 0.259], ["B", 0.8936, 0.2836, 0.4878], ["B", 0.6627, 0.2675, 0.6057], ["O", 0.4955, 0.8314, 0.231], ["O", 0.2172, 0.8568, 0.4241], ["O", 0.5799, 0.3885, 0.4709], ["O", 0.3391, 0.494, 0.7694], ["B", 0.4331, 0.5517, 0.8062], ["O", 0.9025, 0.6093, 0.5728], ["O", 0.3197, 0.9655, 0.3468], ["O", 0.461, 0.9088, 0.7232], ["O", 0.034, 0.4287, 0.9001], ["O", 0.7298, 0.5984, 0.6714], ["O", 0.5433, 0.9834, 0.4346], ["O", 0.5628, 0.5063, 0.3996], ["B", 0.7071, 0.3706, 0.3456], ["B", 0.0551, 0.4106, 0.3488], ["O", 0.7554, 0.2768, 0.8556], ["B", 0.0908, 0.9919, 0.6038], ["O", 0.7196, 0.1175, 0.2582], ["O", 0.7453, 0.6268, 0.4586], ["O", 0.4269, 0.6406, 0.8414], ["B", 0.6844, 0.8385, 0.7246], ["O", 0.1577, 0.7177, 0.3528], ["B", 0.7598, 0.9023, 0.4317], ["O", 0.9148, 0.7746, 0.8117], ["O", 0.7996, 0.7597, 0.336], ["O", 0.6934, 0.4497, 0.8414], ["O", 0.5022, 0.1391, 0.4883], ["O", 0.1703, 0.692, 0.4898], ["O", 0.1961, 0.8446, 0.9142], ["O", 0.5313, 0.1954, 0.4109], ["B", 0.8346, 0.2192, 0.8601], ["B", 0.2777, 0.675, 0.5087], ["O", 0.2162, 0.7915, 0.7003], ["O", 0.165, 0.3052, 0.5348], ["O", 0.2698, 0.7066, 0.8728], ["O", 0.1222, 0.9465, 0.7713], ["B", 0.7506, 0.8552, 0.6364], ["O", 0.4956, 0.5249, 0.6408], ["O", 0.9172, 0.7809, 0.5169], ["O", 0.715, 0.3, 0.6541], ["O", 0.4281, 0.3685, 0.25], ["O", 0.5155, 0.1027, 0.2937], ["O", 0.3636, 0.5876, 0.246], ["B", 0.9598, 0.7951, 0.2508], ["O", 0.9976, 0.788, 0.2093], ["B", 0.3413, 0.3538, 0.2889], ["O", 0.8697, 0.9757, 0.6265], ["O", 0.1365, 0.787, 0.8283], ["B", 0.4541, 0.0198, 0.6149], ["O", 0.5398, 0.1492, 0.5955], ["O", 0.0317, 0.2798, 0.3379], ["B", 0.4908, 0.8571, 0.7635], ["B", 0.338, 0.3252, 0.8924], ["B", 0.2386, 0.1591, 0.6741], ["O", 0.0944, 0.9665, 0.86], ["B", 0.1418, 0.6678, 0.7257], ["B", 0.1439, 0.4107, 0.5207], ["O", 0.0013, 0.6133, 0.7297], ["O", 0.6039, 0.3947, 0.3301], ["O", 0.7855, 0.9483, 0.2416], ["B", 0.9239, 0.8136, 0.3093], ["B", 0.0679, 0.2464, 0.2928], ["B", 0.1248, 0.7475, 0.455], ["O", 0.6269, 0.98, 0.5416], ["B", 0.5669, 0.4424, 0.8441], ["O", 0.4735, 0.3616, 0.8805], ["O", 0.2925, 0.7395, 0.2815], ["O", 0.7438, 0.3612, 0.5693], ["O", 0.6655, 0.8507, 0.6773], ["O", 0.8865, 0.144, 0.8646], ["O", 0.534, 0.3811, 0.6973], ["O", 0.82, 0.3117, 0.4514], ["B", 0.8834, 0.5163, 0.7542], ["O", 0.1097, 0.3514, 0.7435], ["B", 0.8036, 0.2513, 0.6665], ["B", 0.7309, 0.0165, 0.5084], ["O", 0.6007, 0.8313, 0.7634], ["O", 0.9859, 0.1593, 0.69], ["O", 0.8936, 0.4642, 0.8006], ["B", 0.3828, 0.7181, 0.2527], ["O", 0.8043, 0.8305, 0.74], ["B", 0.5234, 0.4382, 0.355], ["O", 0.7873, 0.4336, 0.3864], ["B", 0.449, 0.0029, 0.3297], ["O", 0.2554, 0.5463, 0.5214], ["B", 0.1941, 0.6567, 0.3162], ["B", 0.0954, 0.2, 0.5698], ["B", 0.2297, 0.8489, 0.3742], ["B", 0.5384, 0.2571, 0.4587], ["O", 0.741, 0.919, 0.4795], ["O", 0.538, 0.5199, 0.8116], ["O", 0.003, 0.4323, 0.3916], ["O", 0.0205, 0.3913, 0.5005], ["B", 0.6611, 0.1715, 0.2895], ["B", 0.5774, 0.9383, 0.3922], ["B", 0.2012, 0.0886, 0.767], ["B", 0.9477, 0.749, 0.5635], ["B", 0.4492, 0.3985, 0.663], ["O", 0.7954, 0.1426, 0.641], ["B", 0.8809, 0.6976, 0.476], ["O", 0.2379, 0.169, 0.8106], ["O", 0.9018, 0.3188, 0.7041], ["O", 0.0341, 0.8496, 0.5956], ["O", 0.7434, 0.2888, 0.3167], ["B", 0.3515, 0.8955, 0.6946], ["H", 0.3747, 0.3198, 0.221], ["H", 0.4378, 0.5838, 0.2284], ["H", 0.505, 0.921, 0.2398], ["H", 0.6843, 0.8907, 0.2375], ["H", 0.0839, 0.3771, 0.9009], ["H", 0.3617, 0.5162, 0.8941], ["H", 0.1486, 0.898, 0.9074], ["H", 0.1031, 0.5185, 0.8864]]}, "structure_after_r2scan": {"lattice_angstrom": [[11.0, 0.0, 0.0], [-5.5, 9.526, 0.0], [0.0, 0.0, 26.88]], "sites_fractional": [["Mo", 0.175, 0.6445, 0.067], ["S", 0.8425, 0.3106, 0.0091], ["S", 0.8426, 0.3114, 0.1251], ["Mo", 0.3421, 0.9783, 0.0672], ["S", 0.0088, 0.644, 0.009], ["S", 0.0084, 0.6435, 0.1247], ["Mo", 0.175, 0.1449, 0.0676], ["S", 0.8433, 0.8116, 0.0088], ["S", 0.8431, 0.8113, 0.1247], ["Mo", 0.3427, 0.4784, 0.0678], ["S", 0.0095, 0.1451, 0.009], ["S", 0.0081, 0.1445, 0.1253], ["Mo", 0.5092, 0.8123, 0.0672], ["S", 0.177, 0.4784, 0.0101], ["S", 0.1752, 0.4784, 0.1256], ["Mo", 0.5103, 0.312, 0.0675], ["S", 0.1761, 0.9801, 0.0098], ["S", 0.1756, 0.9784, 0.1252], ["Mo", 0.6763, 0.6452, 0.0668], ["S", 0.343, 0.3118, 0.0104], ["S", 0.3426, 0.3114, 0.1254], ["Mo", 0.8426, 0.9778, 0.0669], ["S", 0.5085, 0.6448, 0.0093], ["S", 0.511, 0.6461, 0.1249], ["Mo", 0.6757, 0.145, 0.0671], ["S", 0.3422, 0.812, 0.0091], ["S", 0.3415, 0.8114, 0.1251], ["Mo", 0.8425, 0.4774, 0.0668], ["S", 0.509, 0.1453, 0.0093], ["S", 0.5093, 0.1446, 0.1253], ["Mo", 0.0099, 0.8114, 0.067], ["S", 0.6755, 0.4777, 0.0089], ["S", 0.6771, 0.4791, 0.125], ["Mo", 0.0096, 0.3117, 0.0671], ["S", 0.6758, 0.9783, 0.0091], ["S", 0.6762, 0.9784, 0.1247], ["O", 0.2167, 0.1936, 0.8989], ["O", 0.4333, 0.787, 0.5139], ["O", 0.0884, 0.0738, 0.5685], ["B", 0.0414, 0.8844, 0.8199], ["B", 0.1548, 0.7844, 0.8718], ["O", 0.0017, 0.2141, 0.6056], ["O", 0.2353, 0.2703, 0.2762], ["B", 0.5569, 0.0993, 0.4407], ["O", 0.3649, 0.8242, 0.8019], ["B", 0.6385, 0.484, 0.6942], ["O", 0.1125, 0.0236, 0.6536], ["O", 0.6497, 0.5616, 0.5722], ["O", 0.7194, 0.9078, 0.397], ["O", 0.8522, 0.1636, 0.5073], ["O", 0.359, 0.9867, 0.6529], ["O", 0.714, 0.4784, 0.7341], ["B", 0.161, 0.113, 0.8571], ["B", 0.9656, 0.2706, 0.7105], ["B", 0.7562, 0.4248, 0.832], ["B", 0.3241, 0.7246, 0.838], ["O", 0.6412, 0.7418, 0.612], ["O", 0.283, 0.2679, 0.6468], ["O", 0.437, 0.898, 0.5889], ["B", 0.9605, 0.8998, 0.3773], ["B", 0.178, 0.4809, 0.7476], ["O", 0.0233, 0.708, 0.4403], ["O", 0.9333, 0.9329, 0.4219], ["B", 0.5071, 0.8895, 0.5479], ["B", 0.6084, 0.598, 0.6198], ["O", 0.1708, 0.5967, 0.7348], ["B", 0.7417, 0.5121, 0.5701], ["B", 0.8575, 0.0556, 0.2533], ["B", 0.9082, 0.3946, 0.404], ["O", 0.278, 0.4263, 0.9104], ["B", 0.8145, 0.7862, 0.7798], ["O", 0.4359, 0.4106, 0.3283], ["O", 0.2212, 0.163, 0.7254], ["O", 0.1594, 0.5145, 0.3087], ["O", 0.0919, 0.9521, 0.353], ["B", 0.6788, 0.5205, 0.4325], ["B", 0.8891, 0.1184, 0.6387], ["O", 0.5647, 0.9379, 0.3478], ["O", 0.9986, 0.1267, 0.2622], ["B", 0.9155, 0.2901, 0.4854], ["B", 0.628, 0.2675, 0.6035], ["O", 0.5208, 0.8298, 0.2272], ["O", 0.2637, 0.8552, 0.4208], ["O", 0.6282, 0.4039, 0.4629], ["O", 0.3051, 0.503, 0.7659], ["B", 0.3923, 0.5556, 0.8049], ["O", 0.8816, 0.6036, 0.5672], ["O", 0.3603, 0.9609, 0.3425], ["O", 0.4238, 0.8943, 0.7182], ["O", 0.0238, 0.46, 0.9163], ["O", 0.6918, 0.5903, 0.6609], ["O", 0.5829, 0.9935, 0.4347], ["O", 0.6088, 0.5159, 0.3901], ["B", 0.7448, 0.3695, 0.3387], ["B", 0.0861, 0.4083, 0.3424], ["O", 0.7453, 0.3241, 0.8659], ["B", 0.0666, 0.9807, 0.6059], ["O", 0.7675, 0.1083, 0.2578], ["O", 0.7859, 0.6431, 0.4502], ["O", 0.3745, 0.6335, 0.8416], ["B", 0.6462, 0.8298, 0.7283], ["O", 0.1841, 0.7176, 0.349], ["B", 0.807, 0.9226, 0.4359], ["O", 0.8774, 0.7772, 0.8171], ["O", 0.8723, 0.8081, 0.3395], ["O", 0.6689, 0.4766, 0.8368], ["O", 0.5437, 0.1565, 0.4849], ["O", 0.1941, 0.6955, 0.4896], ["O", 0.1313, 0.8241, 0.9172], ["O", 0.5687, 0.201, 0.4062], ["B", 0.818, 0.2605, 0.8725], ["B", 0.2989, 0.6773, 0.5104], ["O", 0.1791, 0.7922, 0.6961], ["O", 0.1674, 0.3056, 0.541], ["O", 0.2325, 0.7157, 0.8738], ["O", 0.074, 0.9531, 0.7723], ["B", 0.7143, 0.8622, 0.6388], ["O", 0.4592, 0.4983, 0.6255], ["O", 0.957, 0.7894, 0.5105], ["O", 0.6892, 0.3017, 0.6504], ["O", 0.4617, 0.376, 0.2427], ["O", 0.5584, 0.0912, 0.2896], ["O", 0.3815, 0.5848, 0.2395], ["B", 0.0415, 0.8322, 0.2593], ["O", 0.0747, 0.8055, 0.2199], ["B", 0.3771, 0.3536, 0.2832], ["O", 0.8358, 0.9722, 0.6243], ["O", 0.106, 0.8012, 0.8279], ["B", 0.4424, 0.0109, 0.6124], ["O", 0.5162, 0.1422, 0.5923], ["O", 0.065, 0.2788, 0.3311], ["B", 0.445, 0.8442, 0.7606], ["B", 0.317, 0.3328, 0.8949], ["B", 0.2033, 0.1489, 0.6751], ["O", 0.0615, 0.9758, 0.8617], ["B", 0.1025, 0.6666, 0.72], ["B", 0.1573, 0.4159, 0.5238], ["O", 0.9629, 0.6178, 0.7256], ["O", 0.6397, 0.3902, 0.3226], ["O", 0.8068, 0.9236, 0.2352], ["B", 0.0015, 0.8631, 0.3161], ["B", 0.1022, 0.23, 0.2903], ["B", 0.1619, 0.7533, 0.4513], ["O", 0.6458, 0.984, 0.5423], ["B", 0.5374, 0.457, 0.8423], ["O", 0.4502, 0.3714, 0.8789], ["O", 0.3206, 0.7415, 0.2782], ["O", 0.6864, 0.3698, 0.5681], ["O", 0.6457, 0.8683, 0.682], ["O", 0.8668, 0.1834, 0.8796], ["O", 0.499, 0.3792, 0.692], ["O", 0.8505, 0.3151, 0.4455], ["B", 0.8463, 0.5208, 0.75], ["O", 0.0776, 0.3452, 0.7419], ["B", 0.7796, 0.255, 0.6623], ["B", 0.7536, 0.024, 0.5103], ["O", 0.5564, 0.8195, 0.7649], ["O", 0.9476, 0.1504, 0.6899], ["O", 0.8573, 0.4701, 0.7964], ["B", 0.4061, 0.7164, 0.2482], ["O", 0.7481, 0.7936, 0.7427], ["B", 0.5634, 0.4395, 0.3474], ["O", 0.8261, 0.4373, 0.3789], ["B", 0.4908, 0.9974, 0.3272], ["O", 0.2724, 0.5489, 0.5262], ["B", 0.2196, 0.6565, 0.3117], ["B", 0.0851, 0.1969, 0.5727], ["B", 0.2684, 0.8476, 0.3705], ["B", 0.5797, 0.2694, 0.4527], ["O", 0.7779, 0.9316, 0.4837], ["O", 0.5004, 0.5293, 0.8105], ["O", 0.0366, 0.4257, 0.3867], ["O", 0.0399, 0.4002, 0.5], ["B", 0.7044, 0.1627, 0.2865], ["B", 0.6199, 0.9455, 0.3935], ["B", 0.1656, 0.0935, 0.7682], ["B", 0.9482, 0.7483, 0.5588], ["B", 0.4128, 0.3825, 0.6555], ["O", 0.776, 0.1508, 0.635], ["B", 0.92, 0.7095, 0.4683], ["O", 0.2122, 0.1738, 0.8116], ["O", 0.8743, 0.3198, 0.7008], ["O", 0.0078, 0.8384, 0.597], ["O", 0.7819, 0.2852, 0.3116], ["B", 0.3171, 0.8869, 0.6894], ["H", 0.4061, 0.3238, 0.2145], ["H", 0.4517, 0.5808, 0.2192], ["H", 0.5316, 0.9193, 0.2372], ["H", 0.7055, 0.8759, 0.2308], ["H", 0.0578, 0.395, 0.9113], ["H", 0.3418, 0.5226, 0.9007], ["H", 0.0874, 0.8811, 0.9117], ["H", 0.1025, 0.5495, 0.906]]}, "definitions": "The barrier for holes is the channel's valence edge less the insulator's, and that for electrons is the insulator's conduction edge less the channel's. By our own rule, the glass's valence edge passes over one filled level for every 20 anions, which in oxides usually puts it 0.2 to 0.7 eV under the highest, and with nitrogen can put it further. Its conduction edge passes over up to as many empty levels that are spread over fewer than ten atoms.", "run_times": ["r²SCAN and HSE06 on the channel in our DFT code, 2 runs (3 to 12 atoms): 8 to 30 s each on 16 vCPUs (AMD EPYC, Intel Xeon).", "melt, quench and vibrations of the glass with PET-MAD, 6 runs (130 atoms): 1,594 to 1,760 s each on 4 vCPUs (Intel Xeon).", "r²SCAN relaxation of the glass in our DFT code, 6 runs (130 atoms): 505 to 1,236 s each on 16 vCPUs (AMD EPYC, Intel Xeon).", "levels of the glass in our DFT code, once with HSE06 and twice with dielectric-dependent PBE0, 6 runs (130 atoms): 222 to 370 s each on 16 vCPUs (AMD EPYC, Intel Xeon).", "melt and quench of the film with PET-MAD, 16 runs (157 atoms): 2,784 to 7,481 s each on 4 vCPUs (AMD EPYC).", "relaxation of the sheet on the film with PET-MAD and D3, 16 runs (193 atoms): 458 to 1,107 s each on 4 vCPUs (AMD EPYC, Intel Xeon).", "r²SCAN+rVV10 relaxation of the stack in our DFT code, 16 runs (193 atoms): 52 to 157 s each on 16 vCPUs (AMD EPYC, Intel Xeon)."]}